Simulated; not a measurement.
{"formula": "CsK2OsO4", "space_group": "I-4m2", "property": "refractive index and optical absorption", "method": {"name": "r²SCAN by independent particles, moved to HSE06's gap, without excitons, local fields, phonons or spin–orbit coupling", "program": "dft", "known_error": "We have no test on magnets, and in our tests on 54 other crystals with direct gaps over 1.2 eV, it missed the refractive index measured below the gap by 3% on average."}, "notes": ["Spin–orbit coupling, which is left out, may change the gap and this spectrum.", "The onsets share the error of HSE06's gap. In our one test on a magnet of a 4d or 5d metal HSE06's gap was about 2 eV wider than the measured one, and in 44 magnetic insulators of 3d metals it missed by 0.7 eV on average.", "The remaining notes are on the crystal's structure and ground state.", "The magnetic orders were compared without spin–orbit coupling, which is strong on Os, and can change which is lowest.", "r²SCAN can choose the wrong magnetic order, or give one to a crystal that really has none."], "caution": "Some of these results are doubtful; see the notes after them.", "values": {"refractive_index_at_long_wavelengths": 1.91, "electronic_permittivity": 3.66, "refractive_index_at_589_nm": 1.99, "refractive_index_at_589_nm_by_polarisation": {"across c": 2.1, "along c": 1.73}, "birefringence_at_long_wavelengths": 0.312, "birefringence_at_589_nm": 0.373, "abbe_number": null, "onset_of_direct_absorption_at_1_per_μm_eV": 2.72, "onset_above_band_gap_eV": 0.94, "onset_of_direct_absorption_at_10_per_μm_eV": 4.51, "direct_absorption_at_589_nm_per_μm": 0.21, "efficiency_of_an_ideal_solar_cell_0.5_μm_thick_by_direct_absorption_percent": 4.4}, "structure": {"cell": {"a": 6.433, "c": 7.703}, "sites": [["Cs", "2a", 0, 0, 0], ["K", "2b", 0, 0, 0.5], ["K", "2c", 0, 0.5, 0.25], ["Os", "2d", 0, 0.5, 0.75], ["O", "8h", 0.2979, 0.7979, 0.25]], "relaxed_in": "r²SCAN", "starting_structure": "a calculated one from the Alexandria database"}, "ground_state": {"method": "r²SCAN", "program": "dft", "energy_above_hull_meV_per_atom": 35, "magnetic_order": "antiferromagnetic", "kind_of_order_is_decided_in_this_method": false}, "notes_on_the_results": {"notes": ["Every transition is moved up by 1.35 eV, which makes the least direct gap 1.78 eV, as in HSE06. That is also its band gap.", "The transition across r²SCAN's least direct gap is forbidden or nearly so: its Kane energy 2|p|²/m is under 0.01 eV. The first transition at that point whose mean Kane energy is 1 eV or more lies 2.83 eV higher.", "Direct absorption that is under 1 per μm, but can still matter in a thick piece, begins at the least direct gap of 1.78 eV.", "Some polarisation reaches 1 per μm at 2.68 eV, and at 2.78 eV all of them do, a spread of 0.10 eV. By axis, it is first reached at 2.72 eV across c and 2.68 eV along c.", "Up to 9 eV, the mean ε₂, smoothed by 0.1 eV, has peaks of 0.27 at 2.8 eV, 9.8 at 4.9 eV, 4.5 at 6.1 eV and 2.6 at 7.0 eV.", "Light of 589 nm lies above the direct gap, so the index there is the real part of a complex one, which we haven't tested and which can change fast with the wavelength. The mean index rises by 0.0685 from 656 to 486 nm, for an Abbe number of 14.4, which doesn't count, since the crystal absorbs at or near those wavelengths.", "Sunlight (AM1.5G) offers 20.1 mA/cm² above the band gap of 1.78 eV, of which a film 500 nm thick on a mirror, with no reflection at its front, absorbs 3.3. With only the radiative loss of a perfect absorber with that gap, a film's efficiency would be 4.4%. That is as uncertain as the absorption near the edge.", "The shift exceeds the gap that it corrects, so the strength of the absorption near the edge is uncertain. Where that absorption is strong, the index is uncertain too, even at long wavelengths. In a magnet one shift for all transitions is crude, and those within an ion's own shell, which colour many such crystals, are missing. Its magnetic order, with its orbitals, has less symmetry than the given structure, and so adds to any difference between polarisations. Domains, or warmth, would average that part out. If p, d or f levels of Os form a band edge, spin–orbit coupling mixes them, which can brighten a weak or forbidden transition, though not one that parity forbids, and can shrink the spread between polarisations.", "The order of its spins splits polarisations that the given structure makes alike, so the spread of the onsets is unsure, and the birefringence may owe something to that order.", "HSE06 can hold up moments and open a false gap in a compound of a 4d or 5d metal that is really a metal, as many ruthenates and molybdates are.", "The remaining notes are on the crystal's structure and ground state.", "The magnetic order is undecided, since the lowest states are too close to rank with confidence.", "The gap depends on the order: in r²SCAN and on the same k-points, another state, with a net moment of 1.0 μB per formula unit, has a gap that is 0.11 eV narrower.", "In its magnetic order, a distortion strains the crystal by up to 0.7% and shifts atoms by up to 0.03 Å, which is averaged out in the structure that is given.", "Without a U, the gap in r²SCAN of a compound with moments on an open d shell can be several times too narrow."]}, "run_times": {"this_property": ["HSE06 single point (16 atoms, 32 k-points, spin-polarised): 69 s on 16 vCPUs (Intel Xeon).", "r²SCAN single point with independent-particle optics (16 atoms, 144 k-points, 72-point k-mesh for the optics, 139 bands, k·p interpolation between the k-points, spin-polarised): 83 s on 16 vCPUs (Intel Xeon).", "r²SCAN single point with independent-particle optics (16 atoms, 144 k-points, 1 k-point for the optics, 30 empty bands, spin-polarised): 80 s on 16 vCPUs (Intel Xeon).", "Together these used 62 vCPU-minutes."]}}